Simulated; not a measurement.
{"subject": "GaSb with Mg on 1.56% of the Ga sites (2.7×10²⁰ cm⁻³)", "series": ["Dopants on 1.56% of the Ga sites of GaSb (2.7×10²⁰ cm⁻³)", "Mg on Ga in GaSb"], "host": {"name": "GaSb", "space_group": "F-43m", "conventional_vectors_ang": {"a": [0.0, 0.0, -6.105], "b": [0.0, 6.105, 0.0], "c": [6.105, 0.0, 0.0]}, "about": "Its lattice was relaxed beforehand in our DFT code, with r²SCAN+rVV10.", "conduction_edge_at": "Γ", "valence_edge_at": "Γ"}, "cell": {"about": "One neutral dopant in a periodic cell with the undoped lattice, so the dopants form an ordered array, all of them substitutional, with no pairs, clusters or compensating defects. It doesn't show whether so much can be dissolved, or how much of it would be active in a real sample. In particular, one neutral dopant can't form a negative DX centre by taking another's electron.", "formula": "Ga63Sb64Mg", "nearest_dopants_apart_ang": 17.3, "vectors_ang": [[0.0, 12.209, 12.209], [12.209, 0.0, 12.209], [12.209, 12.209, 0.0]]}, "structure": {"method": "r²SCAN in VASP 6.6.1 (our patched build), on a k-mesh of 3×3×3, through Γ, with our own optimiser. PBEsol first relaxed 6 starts with no symmetry in a cell of 64 atoms: the dopant on its site, with its neighbours moved out or in, with a bond broken in either of two ways, and shaken. r²SCAN then relaxed the lowest few there, each with the symmetry that it nearly had, and the best once more with no symmetry and a bond stretched. The lowest, and up to three others that might be lower at this concentration, were then relaxed in this cell. A form with less symmetry is taken only if it's lower by about 0.03 eV. In r²SCAN, a dopant whose valence differs from the replaced atom's began with a moment, and unless one is given lost it, or was lower without it. A hybrid's own relaxation, which wasn't run, might trap a carrier that this leaves free.", "site": "Ga site, beside 4 Sb", "point_group": "-43m", "keeps_the_site's_symmetry": true, "dopant's_move_ang": 0.0, "bonds_ang": ["Sb 2.718", "Sb 2.718", "Sb 2.718", "Sb 2.718"], "the_replaced_atom's_bonds_ang": ["Sb 2.643", "Sb 2.643", "Sb 2.643", "Sb 2.643"], "atoms_near_the_dopant_ang": ["Mg 0.000 0.000 0.000", "Sb 1.569 -1.569 -1.569", "Sb 1.569 1.569 1.569", "Sb -1.569 -1.569 1.569", "Sb -1.569 1.569 -1.569"]}, "lattice_strain": {"method": "r²SCAN in VASP 6.6.1 (our patched build): the doped cell's stress, less the undoped cell's and corrected for the plane waves' cutoff and the forces left on its atoms, over the host's stiffness. This is the strain that would free the cell, to first order, averaged over the dopant's orientations. It includes the free carriers' own effect. The bands below are at the undoped lattice, and the gap's further change is the undoped host's under this strain, in r²SCAN.", "known_error": "Against measured lattices, for 17 dopants in Si, Ge, diamond, GaAs, GaSb and two oxides, the median error in the strain over the dopants' density was 0.25 Å³, or 9%, with every sign right, which passed our check. In those oxides, Nb's in SrTiO₃ was 1% too large, and Sn's in In₂O₃ 37% too small. It has no layered host.", "mean_linear_strain_percent": 0.07, "linear_strain_over_the_dopants'_density_ang3": 2.56, "gap's_further_change_eV": -0.016}, "bands": {"method": "Each method is a self-consistent run in VASP 6.6.1 (our patched build) on the structure above, with a Gaussian smearing of 0.08 eV and no spin–orbit coupling. Our own script unfolds its orbitals by projecting them on the host's Bloch states. A doped cell's band edge is where most of the weight of the host's edge state has gone, so the dopant's own states may lie in the gap beyond it. Where the dopant splits degenerate states, an edge or valley is the mean of those that fold onto one k-point of the cell. Changes are from the same cell with no dopant, and an edge's own shift is against the mean potential at the cores of the host's atoms beyond the dopant's neighbours. A share on an atom is that of the weight within all the atoms' spheres. Carriers count as free where over half of their orbital (or 35%, if that gives a whole number of them) lies on the host's few states nearest the edge, or nearly all on its nearest dozen, and the edge itself holds some. Two filled orbitals that share one such state evenly count as one. The plane waves reach 430 eV, with the PAW files Ga_d_GW, Mg_GW and Sb_GW. The undoped host's Fermi surface for that many carriers comes from fine k-meshes of its primitive cell, in the same method, at 0 K, and gives the rigid bands' values. The unfolded band's shift and slope at 4 pairs of k-points then give the values with the dopant, and those with the same carriers in a uniform background in its place. Those points lie away from the array's Bragg planes, on HSE06's surface for the nearest of 0.5, 1, 2 or 3 carriers in the cell. An ordered array also slows an orbital just by mixing in the host's states that it folds nearby, as a random alloy wouldn't. So the slope is divided by that which the same mixture of up to 14 of the nearest would have in the rigid bands. The Fermi level and the edges keep the array's repulsion between those states, except among nearly level ones, whose mean is taken. The optical mass is ne²/ε₀ωp², with ωp unscreened, so a measured plasma edge lies lower by about √ε∞. It has no enhancement by phonons. None of these functionals has the carriers' dynamical screening, which narrows a real doped crystal's gap, and only the hybrid has part of their exchange. The absorption edge is the lowest vertical transition that the carriers don't block, whether or not it's allowed, with no excitons or band tails. The band that holds no carriers is taken to shift as its edge does. The array folds host states near the valence edge onto each other, and the dopant's self-consistent potential mixes them. The scattering potential is the root-mean-square matrix element between those that first become nearly level, about 0.22 eV from the edge and 0.45 Å⁻¹ apart, times the cell's volume. Where a second band is nearly level at the same wavevector, the mean includes the element with it too, which may be zero by symmetry. In the Born approximation the rate of scattering between them goes as its square. It isn't a mobility, and says nothing of scattering between other states. It's left out where the dopant mixes them strongly with further levels.", "known_error": "The masses missed our check against measured plasma energies: for 10 pairs of host and dopant, HSE06's median error was 32%, and the meta-GGAs' 19 to 34%. In HSE06, Mo in In₂O₃ got no mass, and counts as a miss. P in Ge was within 1%, Sn in In₂O₃ about 10% too light, C in GaAs 45% too heavy, and Nb in SrTiO₃ 65% too light. Two labs' masses for Al in ZnO themselves differ by a factor of 1.8. The rise of the absorption edge, or of the Fermi level over the valence edge, missed our check: for 10 donors in oxides and GaN, HSE06's was always above the measured one, by a median of 0.24 eV, or 82%, and the meta-GGAs' by 0.23 to 0.29 eV. It had the right order in 39 of the 41 pairs of one lab's samples that differ by over 0.05 eV. The gap's narrowing by carriers missed our check: for Si in β-Ga₂O₃ and Zn in GaAs, HSE06 gave only about 12% of that inferred from measurements, and the meta-GGAs about 5%. In our tests on F in ZnO and Al in Si, a cutoff of 620 eV with finer grids moved the meta-GGAs' change of gap, Fermi level and mass by at most 1%. For Al in 54 atoms of Si, a finer k-mesh moved HSE06's by 3%, 1% and under 1%. The array's shape matters. For 147 dopants in two shapes of cell, scaled to one concentration, r²SCAN's change of gap differed by a median of 0.012 eV (28% of it), and for one in ten by over 0.04 eV, or more than its own size. Between two shapes of cell, for 120 donors and acceptors in r²SCAN, the dopant's effect on the Fermi level differed by a median of 0.006 eV (2% of its depth), and for one in ten by over 0.04 eV (9%). Its effect on the mass differed by under 4% of the mass for nine in ten. ", "r²SCAN, a meta-GGA": {"k_mesh": "3×3×3, through Γ", "spin": "It was run without spin.", "outcome": "Each dopant gives 1 free hole to the host's valence band, or 2.7×10²⁰ cm⁻³.", "gap_change_eV": 0.003, "conduction_edge": {"shift_eV": 0.036, "weight_kept_percent": 96, "on_the_dopant_percent": 0.0}, "valence_edge": {"shift_eV": 0.032, "weight_kept_percent": 98, "on_the_dopant_percent": 0.2}, "next_valleys": [{"band": "conduction", "at": "L", "from_the_edge_when_undoped_eV": 0.194, "change_eV": -0.009}, {"band": "conduction", "at": "0.81 of the way from Γ to X", "from_the_edge_when_undoped_eV": 0.558, "change_eV": -0.013}], "free_holes": {"with_the_dopant": {"fermi_level_below_the_valence_edge_eV": 0.158, "fermi_level_below_the_conduction_edge_eV": 0.668, "absorption_edge's_rise_eV": 0.298, "optical_mass_in_electron_masses": 0.304, "unscreened_plasma_energy_eV": 1.12}, "undoped_in_a_uniform_background": {"gap_change_eV": 0.0, "fermi_level_below_the_valence_edge_eV": 0.163, "absorption_edge's_rise_eV": 0.3, "optical_mass_in_electron_masses": 0.296, "unscreened_plasma_energy_eV": 1.13}, "undoped_with_rigid_bands": {"fermi_level_below_the_valence_edge_eV": 0.163, "absorption_edge's_rise_eV": 0.3, "optical_mass_in_electron_masses": 0.295, "unscreened_plasma_energy_eV": 1.13, "states_at_the_fermi_level_per_eV_cm3": 2.6e+21}, "rigid_bands'_change_with_spin_orbit_coupling": {"fermi_level's_depth_eV": 0.139, "optical_mass_percent": 25}}, "band_at_the_fermi_surface": {"slope_over_the_undoped_band's": 0.97, "at_each_pair_of_k_points": [0.97, 0.97, 0.97, 0.97], "with_only_the_seven_nearest_put_down_to_the_array": 0.97, "with_the_array's_own_slowing": 0.96, "weight_kept_percent": 97, "on_the_dopant_percent": 0.3, "on_the_replaced_atom_when_undoped_percent": 0.4}, "scattering_potential_for_holes_eV_ang3": 42.0}, "TASK, a meta-GGA made for band gaps": {"k_mesh": "3×3×3, through Γ", "spin": "It was run without spin.", "outcome": "Each dopant gives 1 free hole to the host's valence band, or 2.7×10²⁰ cm⁻³.", "gap_change_eV": -0.003, "conduction_edge": {"shift_eV": 0.028, "weight_kept_percent": 96, "on_the_dopant_percent": 0.0}, "valence_edge": {"shift_eV": 0.031, "weight_kept_percent": 98, "on_the_dopant_percent": 0.2}, "next_valleys": [{"band": "conduction", "at": "L", "from_the_edge_when_undoped_eV": 0.217, "change_eV": -0.007}, {"band": "conduction", "at": "0.81 of the way from Γ to X", "from_the_edge_when_undoped_eV": 0.67, "change_eV": -0.011}], "free_holes": {"with_the_dopant": {"fermi_level_below_the_valence_edge_eV": 0.17, "fermi_level_below_the_conduction_edge_eV": 1.073, "absorption_edge's_rise_eV": 0.3, "optical_mass_in_electron_masses": 0.294, "unscreened_plasma_energy_eV": 1.13}, "undoped_in_a_uniform_background": {"gap_change_eV": 0.0, "fermi_level_below_the_valence_edge_eV": 0.175, "absorption_edge's_rise_eV": 0.309, "optical_mass_in_electron_masses": 0.286, "unscreened_plasma_energy_eV": 1.15}, "undoped_with_rigid_bands": {"fermi_level_below_the_valence_edge_eV": 0.175, "absorption_edge's_rise_eV": 0.309, "optical_mass_in_electron_masses": 0.285, "unscreened_plasma_energy_eV": 1.15, "states_at_the_fermi_level_per_eV_cm3": 2.5e+21}}, "band_at_the_fermi_surface": {"slope_over_the_undoped_band's": 0.97, "at_each_pair_of_k_points": [0.97, 0.97, 0.97, 0.97], "with_only_the_seven_nearest_put_down_to_the_array": 0.97, "with_the_array's_own_slowing": 0.96, "weight_kept_percent": 97, "on_the_dopant_percent": 0.2, "on_the_replaced_atom_when_undoped_percent": 0.3}, "scattering_potential_for_holes_eV_ang3": 40.0}, "LAK, a meta-GGA made for gaps and bonding": {"k_mesh": "3×3×3, through Γ", "spin": "It was run without spin.", "outcome": "Each dopant gives 1 free hole to the host's valence band, or 2.7×10²⁰ cm⁻³.", "gap_change_eV": -0.003, "conduction_edge": {"shift_eV": 0.032, "weight_kept_percent": 96, "on_the_dopant_percent": 0.0}, "valence_edge": {"shift_eV": 0.035, "weight_kept_percent": 98, "on_the_dopant_percent": 0.2}, "next_valleys": [{"band": "conduction", "at": "L", "from_the_edge_when_undoped_eV": 0.129, "change_eV": -0.005}, {"band": "conduction", "at": "0.81 of the way from Γ to X", "from_the_edge_when_undoped_eV": 0.464, "change_eV": -0.009}], "free_holes": {"with_the_dopant": {"fermi_level_below_the_valence_edge_eV": 0.159, "fermi_level_below_the_conduction_edge_eV": 0.917, "absorption_edge's_rise_eV": 0.286, "optical_mass_in_electron_masses": 0.311, "unscreened_plasma_energy_eV": 1.1}, "undoped_in_a_uniform_background": {"gap_change_eV": -0.003, "fermi_level_below_the_valence_edge_eV": 0.164, "absorption_edge's_rise_eV": 0.291, "optical_mass_in_electron_masses": 0.302, "unscreened_plasma_energy_eV": 1.12}, "undoped_with_rigid_bands": {"fermi_level_below_the_valence_edge_eV": 0.164, "absorption_edge's_rise_eV": 0.294, "optical_mass_in_electron_masses": 0.302, "unscreened_plasma_energy_eV": 1.12, "states_at_the_fermi_level_per_eV_cm3": 2.6e+21}}, "band_at_the_fermi_surface": {"slope_over_the_undoped_band's": 0.97, "at_each_pair_of_k_points": [0.97, 0.97, 0.97, 0.97], "with_only_the_seven_nearest_put_down_to_the_array": 0.97, "with_the_array's_own_slowing": 0.96, "weight_kept_percent": 96, "on_the_dopant_percent": 0.3, "on_the_replaced_atom_when_undoped_percent": 0.4}, "scattering_potential_for_holes_eV_ang3": 43.0}, "no_result": {"HSE06": "It wasn't run in this cell."}}, "run_times": ["PBEsol relaxation of a doped cell in VASP, 6 runs (64 atoms): 109 to 318 s each on 16 vCPUs (AMD EPYC).", "r²SCAN relaxation of a doped cell in VASP, 3 runs (64 to 128 atoms): 764 to 5,281 s each on 32 vCPUs (AMD EPYC, Intel Xeon).", "r²SCAN bands of the doped cell in VASP (128 atoms): 4,476 s on 32 vCPUs (Intel Xeon).", "r²SCAN bands of the undoped cell in VASP (128 atoms): 14,123 s on 32 vCPUs (Intel Xeon).", "r²SCAN bands of the undoped cell with carriers in a uniform background in VASP (128 atoms): 8,638 s on 32 vCPUs (AMD EPYC).", "TASK bands of the doped cell in VASP (128 atoms): 6,828 s on 32 vCPUs (AMD EPYC).", "TASK bands of the undoped cell in VASP (128 atoms): 7,099 s on 32 vCPUs (AMD EPYC).", "TASK bands of the undoped cell with carriers in a uniform background in VASP (128 atoms): 3,866 s on 32 vCPUs (AMD EPYC).", "LAK bands of the doped cell in VASP (128 atoms): 9,188 s on 32 vCPUs (Intel Xeon).", "LAK bands of the undoped cell in VASP (128 atoms): 6,233 s on 32 vCPUs (AMD EPYC).", "LAK bands of the undoped cell with carriers in a uniform background in VASP (128 atoms): 4,467 s on 32 vCPUs (Intel Xeon).", "r²SCAN stress of the doped cell in VASP (128 atoms): 4,620 s on 60 vCPUs (Intel Xeon).", "r²SCAN stress of the undoped cell in VASP (128 atoms): 9,825 s on 60 vCPUs (Intel Xeon)."]}